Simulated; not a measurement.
{"formula": "YIrSi", "space_group": "Pnma", "property": "core-level binding energy in X-ray photoemission", "of": {"line": "Y 3d5/2"}, "method": {"name": "HSE06 without the valence electrons' spin–orbit coupling, with a core electron lifted to the Fermi level on one atom in a supercell of 48 atoms, and the valence electrons relaxed (ΔSCF)", "program": "our DFT code", "known_error": "In our tests without moments, this calculation in HSE06 put 15 measured lines of elements past Ti too low by 0.4 to 2.8 eV, so only differences between one element's crystals should be set against measurements."}, "notes": ["The energies are the calculation's own, with no measured line to set their scale. In the supercell, our DFT code's search for a lower state of the electrons was off. Satellites, vibrations and surfaces are left out."], "values": {"binding_energy_from_the_fermi_level_eV": 154.58, "counted_from": "the Fermi level"}, "structure": {"cell": {"a": 6.852, "b": 4.222, "c": 7.428}, "sites": [["Y", "4c", 0.0014, 0.25, 0.1877], ["Ir", "4c", 0.1559, 0.25, 0.5665], ["Si", "4c", 0.3002, 0.25, 0.8912]], "relaxed_in": "r²SCAN", "starting_structure": "a calculated one from the Materials Project"}, "ground_state": {"method": "r²SCAN", "program": "our DFT code", "energy_above_hull_meV_per_atom": 0, "magnetic_order": "none"}, "notes_on_the_results": {"notes": ["The same calculation in plain r²SCAN gives 155.96 eV. Part of that difference is the core's own, and alike in all of the element's crystals.", "The remaining notes are on the crystal's structure and ground state.", "An estimate puts this formula's other structure higher. It rests on a stored DFT result in ABINIT's r²SCAN, shifted by a fit to the scale of our DFT code's r²SCAN. Only the shift depends on a structure that a learned potential relaxed."]}, "run_times": {"this_property": ["Our DFT code, HSE06 single point (12 atoms, 108 k-points): 59 s on 16 vCPUs (AMD EPYC).", "Our DFT code, HSE06 ΔSCF core-level binding energy from a ground state and a spin-polarised core-hole run (48 atoms, 3×3×3 k-mesh): 20 min on 32 vCPUs (AMD EPYC).", "Our DFT code, r²SCAN single point (12 atoms, 108 k-points): 6 s on 4 vCPUs (AMD EPYC).", "Our DFT code, r²SCAN ΔSCF core-level binding energy from a ground state and a spin-polarised core-hole run (48 atoms, 3×3×3 k-mesh): 2.2 min on 16 vCPUs (AMD EPYC).", "Together these used 11 vCPU-hours."]}}